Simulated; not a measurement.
{"formula": "Sr2ZnBiP", "space_group": "Cmc2_1", "property": "band gap", "method": {"name": "HSE06, without phonons or spin–orbit coupling, but for the values that name the coupling", "program": "dft", "known_error": "In our tests on 27 semiconductors to which it gave under 1 eV, HSE06 missed the measured gap by 0.2 eV on average."}, "notes": ["The change that spin–orbit coupling makes to the gap is from HSE06 made self-consistent with it.", "The gap with the coupling is the one to compare with measurement.", "In our tests on 16 gaps under 4 eV, HSE06 with the coupling was 0.2 eV narrower than measured on average, and it can be 1 eV narrower in an ionic crystal."], "caution": "Some of these results are doubtful; see the notes after them.", "values": {"band_gap_eV": 0.26, "gap_type": "direct", "valence_top_at": "Γ", "conduction_bottom_at": "Γ", "least_direct_gap_eV": 0.26, "band_gap_with_spin_orbit_eV": 0.1, "gap_type_with_spin_orbit": "indirect", "least_direct_gap_with_spin_orbit_eV": 0.16}, "structure": {"cell": {"a": 4.42, "b": 16.352, "c": 7.946}, "sites": [["Sr", "4a", 0, 0.0305, 0], ["Sr", "4a", 0, 0.2309, 0.3883], ["Zn", "4a", 0, 0.4065, 0.1606], ["Bi", "4a", 0, 0.4188, 0.7888], ["P", "4a", 0, 0.1576, 0.7358]], "relaxed_in": "r²SCAN+rVV10", "starting_structure": "a calculated one from the Open Quantum Materials Database"}, "ground_state": {"method": "r²SCAN+rVV10", "program": "dft", "energy_above_hull_meV_per_atom": 35, "band_gap_eV": 0.0, "band_gap_with_spin_orbit_eV": 0.0, "magnetic_order": "none"}, "notes_on_the_results": {"notes": ["In so narrow a gap the coupling may have inverted the bands, which this calculation doesn't check.", "The remaining notes are on the crystal's structure and ground state.", "The ground state's bands, in r²SCAN+rVV10, touch or overlap only slightly, and that functional can close a real gap."]}, "run_times": {"this_property": ["HSE06 single point with band energies, 6 runs (10 atoms): from 20 s (48 k-points, bands at 1 k-point) to 34 s (48 k-points, bands at 4 k-points) on 16 vCPUs (AMD EPYC), summing to 2.6 min.", "HSE06+SOC single point with band energies, 5 runs (10 atoms, 45 k-points): from 99 s (bands at 2 k-points) to 5.2 min (bands at 14 k-points) on 32 vCPUs (AMD EPYC), summing to 20 min.", "Together these used 11 vCPU-hours."]}}